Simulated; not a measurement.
{"film": "amorphous In–Ga oxide (In:Ga = 1:1)", "defect": "two H in an oxygen vacancy", "method": "Plane-wave PAW DFT in VASP 6.6.1, with the potentials In_d, Ga_d_GW, Zn, O and H, at 450 eV, in a periodic amorphous cell of about 72 metal atoms, made self-consistent at the one k-point (¼, ¼, ¼). Each run begins with a rough one in PBEsol, which in a charged cell gives a BRMIX warning, as it starts from neutral atoms. Every run is a single point at a structure that r²SCAN relaxed in our DFT code, in a cell that a learned potential had quenched. A defect's structure is a minimum from a search about one site. It needn't be the lowest there, nor its charge the stable one. The cell has one defect for about 100 O, and a uniform background cancels any charge. Its O are matched to the perfect film's by the least movement, which also names any vacant site, and a distance from the defect is from the nearest of that site and its H. r²SCAN and LAK are meta-GGAs, and HSE06 is a screened hybrid. A shift is a core electron's binding energy, as XPS sees it, less its element's mean in the perfect cell. An initial-state shift has no hole, and is that of the depth of r²SCAN's 1s level, for the metals too. A shift with the hole comes from the cost in total energy of taking an electron from one atom's O 1s, In 3d, Ga 2p or Zn 2p shell and out of the cell, while the valence electrons relax, without spin, and the atoms and the other core electrons are held. That cost less the 1s level's depth is set against its mean over eight O, or two atoms of that metal, drawn at random from the perfect cell, and the difference is added to the initial-state shift. A defect's cell is aligned with the perfect one on the levels of the half of the atoms that lie furthest from the defect. The atoms described are any hydroxyl's O, the nearest metal to any H on metal and, where electrons are trapped, the nearby metal or pair of metals whose spheres gain most s electrons in r²SCAN. Beside an H, those must also match the metals that hold the electrons in our DFT code. If that leaves no O or no metal, the most changed one is added, which is that within 4 Å whose 1s level the defect moves most, up or down. In, Ga and Zn count as bonded to O within 2.65, 2.35 and 2.5 Å, and to H within 2.45, 2.2 and 2.25, and H to O within 1.3.", "film's_making": "The film is modelled by 8 cubic, periodic and stoichiometric cells of 180 atoms, with no surface and no hydrogen of their own. A learned potential cooled each from a melt, at 10 K/ps from 1,900 to 700 K, at no pressure. r²SCAN relaxed the cells to zero pressure, though a cube keeps a shear stress of about 1 GPa, and aged them: it put a vacancy (neutral, and +2) or a proton at each O, or a hydride beside each metal atom, relaxed, undid that and relaxed again, and kept any form that was over 0.04 eV lower with no O–O or metal–metal bond. A wider search can still find lower ones. A sputtered or ALD film isn't made so, and its structure may differ.", "known_errors": "An initial-state shift can have the wrong sign beside a defect: in our first 450 or so defects, r²SCAN's hole added 0.4 to 1.0 eV at a hydroxyl, and took 0.3 to 1.0 eV from a metal with trapped electrons, 0.2 ± 0.1 from a hydride's metal and 0.1 ± 0.2 from an O beside a vacancy. Beside a charged defect that was alone, with no free carriers, the shifts would be roughly 0.2 eV higher for each positive charge and lower for each negative one, which can be 100% of them, and that isn't added. The few drawn atoms leave the zero of the shifts with a hole unsure by about 0.04 eV, or 8% of a shift of 0.5 eV. In five defects' cells, a cutoff of 600 eV or four k-points moved r²SCAN's shifts by at most 0.01 eV, or 2% of their mean size. Between gases, such shifts were within about 5% of those of PySCF with all electrons, though each metal had only two or three gases. No larger cell was tried, and no second code has repeated a film.", "lab_check": "Against hydroxyls' measured O 1s shifts in eight crystalline hydroxides and oxyhydroxides, r²SCAN's were 14% (0.16 eV) off on average, mostly too small, which passes our bar of 25%. LAK's and HSE06's were 12% off. In amorphous InGaZnO₄, ZnGa₂O₄ and ZnAl₂O₄, seven separations of O 1s from a metal's line, less the same in that metal's own oxide, were 92% (0.23 eV) off in r²SCAN, which misses that bar, though the sources themselves scatter by 0.1 to 0.3 eV. The shifts of metal–metal bonds in GaSe and InSe had the right sign and were 33% too small, but are too few for a test. No shift at a vacancy or a hydride was checked.", "series": "XPS shifts: pairs of H in oxygen vacancies in amorphous In–Ga oxide (In:Ga = 1:1)", "cell": {"name": "cell 2, site 133", "atoms_with_no_defect": "In36 Ga36 O108", "side_Å": 13.21, "film's_density_g/cm³": 6.02}, "charge": "0", "hydrogen_is": "two H on metals", "metals_about_the_vacant_site_in_the_perfect_film": "InGa2", "atoms_within_4_Å_of_the_defect_or_described_below,_by_their_numbers_in_this_cell,_xyz_in_Å": "the vacant site: -0.50 -0.76 -0.73; H 179: 0.00 0.00 0.00; H 180: -0.95 -1.45 -1.59; Ga 50: -0.83 -2.75 -0.63; Ga 61: 0.06 -0.09 -2.47; In 10: -1.70 0.95 -0.03; In 12: 1.38 0.52 1.53; O 136: -1.61 0.80 -2.32; O 147: -0.31 1.87 1.65; O 85: 0.99 -3.13 -0.73; O 100: -1.07 -4.15 -1.88; O 93: 1.63 -1.14 -2.40; O 144: -3.37 -1.92 -3.03; O 134: -3.52 -0.29 -0.85; O 120: -1.62 -2.86 0.98; Ga 37: -3.19 -0.08 -2.93; O 141: 0.92 1.66 -2.28; O 99: -2.04 -0.30 2.16; O 168: 2.67 -1.05 0.85; O 156: -0.03 -0.50 -4.30; O 164: -1.04 2.89 -0.91; Ga 55: 2.46 -2.02 -0.82; O 91: 2.75 1.80 0.35; O 178: 0.37 -0.55 3.24; In 24: 0.91 -2.38 -4.33; Ga 54: -1.10 0.99 3.15; Ga 60: 2.21 2.61 -1.29; Ga 56: 0.77 -4.73 -1.87; In 26: -4.58 -2.27 -1.23; In 31: -1.06 -2.20 2.97; Ga 59: -0.72 2.64 -2.74; O 131: -1.01 -2.92 -5.20; O 172: -3.66 -4.14 -0.76; Ga 51: -2.75 -4.94 -2.13", "atoms": [{"line": "O 1s of atom 136", "is": "the most changed O within 4 Å", "neighbours_(and_how_many_O_each_metal_has)": "Ga at 1.89 Å (4 O), Ga at 1.92 Å (5 O), Ga at 2.08 Å (5 O), In at 2.30 Å (6 O)", "from_the_defect_Å": 2.45, "in_the_perfect_film": "Ga at 1.87 Å (5 O), Ga at 1.99 Å (5 O), Ga at 2.00 Å (5 O), In at 2.30 Å (6 O)", "moved_from_there_Å": 0.18, "initial-state_shift_in_r²SCAN_eV": 0.42, "of_which_the_change_from_the_perfect_film_eV": 0.33, "shift_with_the_hole_eV": {"r²SCAN": 0.37, "LAK": 0.35, "HSE06": 0.38}}, {"line": "In 3d of atom 10", "is": "the nearest metal to an H on metal", "neighbours": "O at 2.13, 2.22, 2.30, 2.36, 2.36 and 2.54 Å; H at 1.95 Å; nearest metal Ga at 3.19 Å", "from_the_defect_Å": 1.95, "in_the_perfect_film": "O at 2.17, 2.18, 2.21, 2.21, 2.22 and 2.30 Å; nearest metal Ga at 3.07 Å", "moved_from_there_Å": 0.16, "initial-state_shift_in_r²SCAN_eV": 0.54, "of_which_the_change_from_the_perfect_film_eV": 0.32, "shift_with_the_hole_eV": {"r²SCAN": 0.25, "LAK": 0.3, "HSE06": 0.24}}, {"line": "Ga 2p of atom 50", "is": "the nearest metal to an H on metal", "neighbours": "O at 1.80, 1.86 and 1.89 Å; H at 1.63 Å; nearest metal Ga at 2.83 Å", "from_the_defect_Å": 1.63, "in_the_perfect_film": "O at 1.80, 1.85, 1.88 and 1.93 Å; nearest metal Ga at 2.87 Å", "moved_from_there_Å": 0.26, "initial-state_shift_in_r²SCAN_eV": 0.11, "of_which_the_change_from_the_perfect_film_eV": 0.08, "shift_with_the_hole_eV": {"r²SCAN": -0.06, "LAK": -0.09, "HSE06": -0.05}}], "other_atoms_within_4_Å": {"columns": "the atom (and its neighbours), its distance from the defect in Å, its initial-state shift in r²SCAN, and the change in that from the perfect film, in eV", "rows": ["Ga 61 (4 O and 1 H, was 5 O) 1.91 0.65 0.34", "In 12 (5 O and 1 H, was 5 O) 2.13 0.60 -0.01", "O 147 (In3Ga, was In2Ga) 2.51 0.02 -0.27", "O 85 (Ga3) 2.70 -0.23 0.00", "O 100 (Ga3) 2.72 0.24 -0.12", "O 93 (In2Ga2) 2.72 0.68 0.13", "O 144 (In2Ga) 2.86 -0.25 -0.10", "O 134 (In3Ga) 2.92 -0.39 -0.07", "O 120 (In2Ga) 2.93 -0.34 0.10", "Ga 37 (5 O) 2.95 -0.16 -0.04", "O 141 (Ga3) 2.96 0.42 -0.05", "O 99 (In3Ga, was In2Ga) 2.98 0.14 0.25", "O 168 (In3Ga) 2.99 0.43 -0.14", "O 156 (In2Ga2) 3.01 0.06 -0.05", "O 164 (InGa2) 3.20 -0.63 -0.02", "Ga 55 (5 O) 3.22 0.13 -0.01", "O 91 (In2Ga2) 3.31 0.61 -0.06", "O 178 (In3Ga) 3.31 0.35 0.07", "In 24 (5 O) 3.44 0.68 0.04", "Ga 54 (5 O) 3.48 0.17 0.06", "Ga 60 (4 O) 3.66 0.46 -0.01", "Ga 56 (5 O) 3.71 -0.13 -0.03", "In 26 (6 O) 3.74 0.17 -0.09", "In 31 (6 O) 3.85 0.05 0.23", "Ga 59 (5 O) 3.87 0.00 -0.01", "O 131 (In3Ga) 3.90 0.14 -0.02", "O 172 (In2Ga) 3.91 -0.24 -0.02", "Ga 51 (4 O) 3.97 -0.04 0.02"]}, "initial-state_shifts_in_r²SCAN_of_the_cell's_107_O": {"mean_change_from_the_perfect_film_of_the_17_within_4_Å_eV": 0.0, "greatest_eV": {"here": 0.81, "at_the_same_sites_in_the_perfect_film": 1.05}, "number_over_+0.8_eV": {"here": 1, "at_the_same_sites_in_the_perfect_film": 2}}, "mean_seconds_for_one_hole_on_16_vCPUs,_with_the_last_two_starting_from_r²SCAN's_orbitals": {"the start in PBEsol": 278, "r²SCAN": 417, "LAK": 515, "HSE06": 2687}, "run_times": ["r²SCAN ground state, with core levels and field gradients, in VASP, 2 runs (180 to 181 atoms): 407 to 673 s each on 16 vCPUs (AMD EPYC).", "single points with a core hole in r²SCAN, then LAK, then HSE06, in VASP, 3 runs (181 atoms): 3,267 to 4,726 s each on 16 vCPUs (AMD EPYC, Intel Xeon).", "LAK ground state, with core levels and field gradients, in VASP (181 atoms): 1,024 s on 16 vCPUs (AMD EPYC).", "HSE06 ground state, with core levels and field gradients, in VASP (181 atoms): 3,325 s on 16 vCPUs (Intel Xeon)."]}